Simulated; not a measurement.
{"formula": "Sm3FeAlS7", "space_group": "P6_3", "property": "refractive index and optical absorption", "method": {"name": "r²SCAN by independent particles, moved to HSE06's gap, without excitons, local fields, phonons or spin–orbit coupling", "program": "our DFT code", "known_error": "We have no test on magnets or with 4f electrons held in the core, and in our tests on 54 other crystals with direct gaps over 1.2 eV, it missed the refractive index measured below the gap by 3% on average."}, "notes": ["HSE06 can open a false gap in a magnetic chalcogenide, pnictide or intermetallic compound of V, Cr, Fe, Co or Ni that is really a metal, or make a real gap far too wide: in one of our tests three times the measured one.", "The onsets share the error of HSE06's gap. In our tests on 44 magnetic insulators of 3d metals, HSE06 missed the measured gap, mostly an edge of absorption, by 0.7 eV on average, and was usually too wide.", "The remaining notes are on the crystal's structure and ground state.", "Sm is calculated as trivalent, with its 4f electrons held in the core, so their moment and levels are left out. Its PAW file is pslibrary's, regenerated with an added f projector that was set by agreement with VASP.", "Sm's empty 4f level may really lie below the conduction band, and narrow the gap.", "r²SCAN can choose the wrong magnetic order, or give one to a crystal that really has none."], "caution": "Some of these results are doubtful; see the notes after them.", "values": {"refractive_index_at_long_wavelengths": 2.39, "electronic_permittivity": 5.7, "refractive_index_at_589_nm": 2.48, "refractive_index_at_589_nm_by_polarisation": {"across c": 2.47, "along c": 2.51}, "birefringence_at_long_wavelengths": 0.031, "birefringence_at_589_nm": 0.049, "abbe_number": null, "onset_of_direct_absorption_at_1_per_μm_eV": 2.9, "onset_above_band_gap_eV": 0.39, "onset_of_direct_absorption_at_10_per_μm_eV": 3.61, "direct_absorption_at_589_nm_per_μm": 0, "efficiency_of_an_ideal_solar_cell_0.5_μm_thick_by_direct_absorption_percent": 3.2}, "structure": {"cell": {"a": 9.79, "c": 6.169}, "sites": [["Sm", "6c", 0.1528, 0.377, 0], ["Fe", "2a", 0, 0, 0.3202], ["Al", "2b", "1/3", "2/3", 0.4231], ["S", "2b", "1/3", "2/3", 0.784], ["S", "6c", 0.0935, 0.5714, 0.2738], ["S", "6c", 0.0985, 0.2347, 0.5797]], "relaxed_in": "r²SCAN", "starting_structure": "a calculated one from the Materials Project"}, "ground_state": {"method": "r²SCAN", "program": "our DFT code", "energy_above_hull_meV_per_atom": 3, "magnetic_order_without_4f_moments": "antiferromagnetic"}, "notes_on_the_results": {"notes": ["Every transition is moved up by 1.89 eV, which makes the least direct gap 2.81 eV, as in HSE06. The band gap in HSE06 is 2.50 eV, and without phonons nothing is absorbed between the two.", "The transition across r²SCAN's least direct gap, at M, is forbidden or nearly so: its Kane energy 2|p|²/m is under 0.01 eV. No transition at that point up to 3.0 eV higher has a mean Kane energy of 1 eV.", "Some polarisation reaches 1 per μm at 2.85 eV, but from 2.95 to 3.15 eV none does, and only at 3.57 eV do they all. By axis, it is first reached at 2.87 eV across c and 2.91 eV along c. In between, the strongest absorption falls back to 0.06 per μm, at 3.29 eV.", "Up to 10 eV, the mean ε₂, smoothed, has peaks of 1.4 at 3.7 eV and 10 at 7.8 eV.", "The mean index rises by 0.0813 from 656 to 486 nm, for an Abbe number of 18.3, which doesn't count, since with phonons the crystal would absorb some of that light across its indirect gap.", "Sunlight (AM1.5G) offers 6.1 mA/cm² above the band gap of 2.50 eV, of which a film 500 nm thick on a mirror, with no reflection at its front, absorbs 1.6 by direct transitions. With only the radiative loss of a perfect absorber with that gap, a film's efficiency would be 3.2%. With so indirect a gap a real film also absorbs with a phonon's help, as silicon does, and could be far more efficient. That is as uncertain as the absorption near the edge.", "The shift exceeds the gap that it corrects, so the strength of the absorption near the edge is uncertain. Where that absorption is strong, the index is uncertain too, even at long wavelengths. In a magnet one shift for all transitions is crude, and those within an ion's own shell, which colour many such crystals, are missing. Its magnetic order, with its orbitals, has less symmetry than the given structure, and so adds to any difference between polarisations. Domains, or warmth, would average that part out. The 4f electrons of Sm are held in the core, so every transition from or to them is missing, and the real crystal can absorb light below these onsets.", "The order of its spins splits polarisations that the given structure makes alike, so the spread of the onsets is unsure, and the birefringence may owe something to that order.", "A weaker band lies below the main absorption, and the onset at 1 per μm may be either's.", "The remaining notes are on the crystal's structure and ground state.", "A distortion to a lower symmetry strains the crystal by up to 0.5% and shifts atoms by up to 0.04 Å, which is averaged out in the structure that is given.", "Without a U, the gap in r²SCAN of a compound with moments on an open d shell can be several times too narrow."]}, "run_times": {"this_property": ["Our DFT code, HSE06 single point with band energies (24 atoms, 20 k-points, bands at 6 k-points, spin-polarised): 40 min on 16 vCPUs (AMD EPYC).", "Our DFT code, r²SCAN single point with independent-particle optics, 2 runs (24 atoms, 80 k-points, spin-polarised): 4.4 min (1 k-point for the optics, 75 empty bands) and 56 min (137 empty bands) on 16 vCPUs (AMD EPYC).", "Together these used 27 vCPU-hours."]}}